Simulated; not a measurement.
{"formula": "Pd3Te4", "space_group": "C2/m", "property": "orbital make-up of the electronic states", "method": {"name": "r²SCAN, with Löwdin's projections of the states", "program": "our DFT code", "known_error": "In our tests on 61 crystals, our DFT code and VASP agreed within 0.05 eV on a centre and 1 point on a share nine times in ten, but another choice of orbitals often changes a share by 10 to 60% of itself, and typically moves a centre by 0.1 eV, or by 0.3 for an early metal's d and 0.7 for a metal's p."}, "notes": ["Our DFT code projects the states on free atoms' orbitals, made orthogonal by Löwdin's method, and our own script averages over energy, so counts and shares are approximate.", "A shell's centre is the mean energy of the middle 80% of its filled states, over all its element's atoms, and its marks are the means around their 10% and 90% points. Its count includes its share of the bonds, so a formally empty shell has one too.", "Energies are from the Fermi level, and states are counted down to −12 eV, or −17 for Te 5s and Te 5p. A shell may have gaps between its marks, so its centre is a mean and needn't be a level. Weight in a distant band can pull a mark far out, and the centre too.", "Densities of states are of both spins, and are converged to about 5%, except beside narrow peaks and in dips. Those at the Fermi level are averaged over about 0.1 eV, so beside a steep edge they take in its tail.", "The rest of the states lies in shells that aren't named, such as most elements' outer s, or in no orbital, as between the atoms. Most metals' empty p shells aren't projected on, so their neighbours' counts and shares take in part of that weight.", "These states are calculated without spin–orbit coupling, which would split Te 5p."], "caution": "The crystal's structure or ground state is in some doubt; see the notes after the results.", "structure": {"cell": {"a": 13.255, "b": 4.177, "c": 7.005, "beta": 121.46}, "sites": [["Pd", "2a", 0, 0, 0], ["Pd", "4i", 0.259, 0, 0.2745], ["Te", "4i", 0.1178, 0, 0.4598], ["Te", "4i", 0.3651, 0, 0.0241]], "relaxed_in": "r²SCAN", "starting_structure": "a calculated one from the Alexandria database"}, "values": {"filled_shells": {"Pd 4d": {"electrons_per_atom": 9.2, "centre_eV": -3.5, "lower_mark_eV": -5.2, "upper_mark_eV": -1.7}, "Te 5s": {"electrons_per_atom": 1.9, "centre_eV": -11.82, "lower_mark_eV": -12.8, "upper_mark_eV": -6.4}, "Te 5p": {"electrons_per_atom": 4.1, "centre_eV": -3.65, "lower_mark_eV": -5.9, "upper_mark_eV": -0.8}}, "states_at_the_fermi_level_per_eV_per_atom": 0.44, "mean_states_per_eV_per_atom_in_ranges_from_the_fermi_level": {"−1.5 to 0 eV": 0.55, "−0.3 to 0 eV": 0.45, "0 to 0.3 eV": 0.5, "0 to 1.5 eV": 0.61}, "shares_at_the_fermi_level_percent": {"Te 5p": 64, "Pd 4d": 28, "Te 5s": 4, "the rest": 4}, "states_at_the_fermi_level_per_eV_per_atom_of_its_element": {"Pd 4d": 0.28, "Te 5s": 0.034, "Te 5p": 0.49}}, "ground_state": {"method": "r²SCAN", "program": "our DFT code", "energy_above_hull_meV_per_atom": 12, "magnetic_order": "none"}, "notes_on_the_results": {"notes": ["Within 1.5 eV of the Fermi level the density of states, per eV and atom and averaged over about 0.1 eV, is highest (0.70) at −1.30 eV. Within 1.5 eV of the Fermi level it is lowest (0.42) at −0.05 eV.", "The remaining notes are on the crystal's structure and ground state.", "Learned potentials relaxed some other structures of this formula and put them higher, and DFT didn't calculate them, so one may still be lower."]}, "run_times": {"this_property": ["Our DFT code, r²SCAN single point with density of states (7 atoms, 10×10×10 k-mesh, 18×18×18 k-mesh for the density of states): 52 s on 16 vCPUs (AMD EPYC)."]}}